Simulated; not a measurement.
{"formula": "Bi2MgO4", "space_group": "C2/m", "property": "point defect", "of": {"defect": "Cl on O's site", "site": ["O", "4i", 0.3779, 0, 0.5502]}, "method": {"name": "r²SCAN supercell at one k-point, searched from several starting structures in PBEsol, corrected for its size, and set against HSE06's band edges", "program": "VASP 6.6.1, with our DFT code for the band edges and the permittivity, and pydefect 0.10.1 for the correction"}, "notes": ["Charges from +1 to −1 were calculated, in a supercell of 56 atoms whose images lie 9.5 Å apart. There, at one mean-value k-point, away from Γ, VASP relaxed twelve defect structures with PBEsol, and then, with r²SCAN, the best at each charge that the defect held. A relaxation stops, often at its first step in the second functional, once it is predicted to gain under 4 meV more in the first or 8 meV in the second, and that gain is counted. One that runs out of steps may have up to 50 meV left. The size correction (after Kumagai and Oba) uses a static permittivity of 8 to 42 by axis. Of two sites it is on the one that is lowest at a charge of +1, by 0.24 eV in PBEsol. Its other charges were started only there, and on another site its levels may differ."], "caution": "Some of these results are doubtful; see the notes after them.", "structure": {"cell": {"a": 10.306, "b": 3.365, "c": 6.701, "beta": 115.17}, "sites": [["Bi", "4i", 0.2051, 0, 0.2265], ["Mg", "2c", 0, 0, 0.5], ["O", "4i", 0.1679, 0, 0.8056], ["O", "4i", 0.3779, 0, 0.5502]], "relaxed_in": "r²SCAN", "starting_structure": "a calculated one from the Materials Project"}, "values": {"host_band_gap_eV": 3.23, "stable_charges": [1, 0, -1], "transition_levels": [{"charges": "+1/0", "above_valence_band_eV": 2.9, "below_conduction_band_eV": 0.33, "kind": "electron localised at the defect"}, {"charges": "0/-1", "above_valence_band_eV": 3.0, "below_conduction_band_eV": 0.23}], "formation_energy_with_fermi_level_at_valence_band_top_eV": {"+1": -0.44, "0": 2.46, "-1": 5.46}, "formation_energy_with_fermi_level_in_mid_gap_eV": 1.17, "growth_for_these_energies": {"favours_the_defect": "most", "chemical_potentials_from_elements_at_0_K_eV": {"Cl": -2.27, "O": -2.14}, "in_equilibrium_with": ["the phases into which the crystal would decompose, in its place", "elemental Bi", "solid Bi₂O₃ from the Materials Project", "solid Bi₂₄O₃₁Cl₁₀ from the Materials Project"]}, "unpaired_electrons": {"+1": 0, "0": 1, "-1": 0}, "capture_of_a_carrier": {"charge_before": 0, "captures": "hole", "zero_phonon_line_eV": 2.9, "relaxation_energy_eV": 1.19, "mean_phonon_energy_meV": 32, "huang_rhys_factor": 37.2, "classical_barrier_to_nonradiative_capture_eV": 0.61, "emission_peak_if_radiative_eV": 1.71, "emission_width_at_300_K_eV": 0.62}}, "ground_state": {"method": "r²SCAN", "program": "our DFT code", "energy_above_hull_meV_per_atom": 49, "magnetic_order": "none"}, "notes_on_the_results": {"notes": ["Aligned by the mean electrostatic potential, HSE06's valence-band top lies 0.50 eV below r²SCAN's, and its conduction-band bottom 0.21 eV above r²SCAN's, whose gap is 2.53 eV with the supercell's settings. These values leave out spin–orbit coupling, which narrows the ground state's gap by 0.08 eV. Unless it is said below, a deep level stays put while those edges move, so its depth changes by that edge's shift.", "At the level (+1/0) the electron is localised on a single Bi (one with 1 Cl and 3 O neighbours). Its energy is taken from the orbital that it fills, in the distorted cell with that orbital empty, since r²SCAN would spread it out, and moves with the conduction-band bottom from r²SCAN to HSE06.", "At a charge of +1, it has 2 Mg at 2.48 Å, 3 Bi at 2.83 to 2.92 Å and 5 O at 2.92 to 3.02 Å, where O had 3 Bi at 2.14 to 2.63 Å, 2 Mg at 2.21 Å and 3 O at 2.79 to 2.87 Å, and lies 0.4 Å off the site. At a charge of −1, it has 2 Mg at 2.47 Å, 2 Bi at 2.82 to 2.88 Å and 2 O at 2.94 to 3.00 Å, where O had 3 Bi at 2.14 to 2.63 Å, 2 Mg at 2.21 Å and 1 O at 2.87 Å (of which 1 Bi is now 3.36 Å away), and lies 0.4 Å off the site, and one Bi atom has moved 0.9 Å away from the defect's site. At a charge of 0 the defect has the localised electron. 52% of its orbital is on one Bi, with 11% on one O nearby. The Bi's 3 bonds to O, of 2.13 to 2.24 Å, lengthen by between 0.01 and 0.48 Å, and its bond to Cl, of 2.92 Å, lengthens by 0.25 Å. The Bi moves 0.34 Å relative to those neighbours.", "These energies put the crystal 49 meV per atom above its competing phases of other formulas, so it is taken as level with them, which narrows the chemical potentials' range or fixes them.", "At a charge of 0 the defect can capture a hole from the valence-band top, which frees 2.90 eV. The atoms then move, by 5.5 amu^½ Å in mass-weighted distance, and give 1.19 eV to phonons, so the emission peaks at 1.71 eV. Of that relaxation, 0.31 eV is the correction for the cell's size, mostly for the ions' polarisation beyond it. The motion and its forces are only those within the cell. By the forces that set off that motion, the phonons' mean energy is 32 meV, and so the Huang–Rhys factor is 37. That makes the band 0.46 eV wide at half its height in the cold, and 0.62 eV at 300 K. The two states' parabolas cross 0.61 eV up, which is the classical barrier to capture without light. Any error in HSE06's gap passes into these energies. Stiff modes rule the phonons' mean energy, so the Huang–Rhys factor is a lower bound. The hole is taken from its band's edge, though by this method it first traps itself in this crystal, by 0.36 eV, which would lower the zero-phonon line by as much. In our tests in GaN, this method's emission peaks were 0.15 to 0.9 eV too low.", "Cl₂ and O₂ are taken as no richer than at 1000 K and 1 bar, and all else is at 0 K. With the Fermi level less than 0.44 eV above the valence-band top its energy is below zero, so it would form until it had pushed the Fermi level back.", "The charge 0 is stable by only 0.05 eV, which is within this method's error, so it may not be stable at all. Only the nearest neighbours are listed, so longer bonds may be left out. In such a compound of Bi, HSE06's gap may be too wide as well as too narrow, and the levels' depths err with it. The edges' error also passes into the formation energies of charged states, and of those with a shallow or localised carrier.", "The remaining notes are on the crystal's structure and ground state.", "The crystal's relaxation began in space group C2/m with 14 atoms in the primitive cell, and ended within 0.03 Å of a smaller cell in that group.", "Another structure of this formula, one built by analogy with a form of MgSb₂O₄, in space group P4_2/mbc, lies 39 meV per atom below the crystal.", "Without spin–orbit coupling, a wide gap in r²SCAN of an oxide of Bi is typically within about 10% of the measured edge of absorption."], "on_the_method": {"known_error": "Twenty donors' levels were 0.15 eV from measured ones on average, but the seven deeper than 0.1 eV were 0.4 off and the worst 1.4; formation energies were 0.5 eV off for Schottky and Frenkel pairs, nearly all in halides, and a like calculation of neutral oxygen vacancies was 0.8 eV off."}}, "run_times": {"this_property": ["Our DFT code, r²SCAN single point, 2 runs (7 atoms): 7 s (108 k-points) and 19 s (450 k-points) on 4 vCPUs.", "Our DFT code, HSE06 single point with band energies (7 atoms, 108 k-points, bands at 3 k-points): 45 s on 16 vCPUs (Intel Xeon).", "Our DFT code, r²SCAN single point with band energies (7 atoms, 225 k-points, bands at 4 k-points): 9 s on 4 vCPUs (Intel Xeon Platinum 8488C).", "Our DFT code, r²SCAN DFPT Γ-point phonons, permittivity and Born charges with their ground state (7 atoms, 108 k-points, further k-points of its own for the field's response): 13 s on 16 vCPUs (AMD EPYC).", "pydefect, finite-size charge corrections, 16 runs: 2 to 4 s each on 4 vCPUs, summing to 37 s.", "Its runs, timed or not, include those on the perfect crystal, and any on an element, but not those behind its hull of competing phases."]}}